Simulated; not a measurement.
{"formula": "AuTeI", "space_group": "P2_1/c", "property": "effective masses", "method": {"name": "r²SCAN+rVV10 without spin–orbit coupling or phonons, as the bare bands' conductivity masses, averaged over each edge's carriers at 300 K", "program": "The DFT code and BoltzTraP2 26.3.1", "known_error": "In our tests against HSE06 with spin–orbit coupling, r²SCAN's mean masses were 8% off for the electrons of 12 semiconductors and 13% off for the holes of nine, which were mostly too light."}, "notes": ["The layers lie in the bc plane.", "A carrier's mass is the harmonic mean over directions.", "The distance to the next band is the least at one k-point, among the states within 0.1 eV of the edge.", "Spin–orbit coupling on its heavy atoms can change the masses markedly.", "Coordinates of k are in the reciprocal axes of the conventional cell.", "The remaining notes are on the crystal's structure and ground state.", "With spin–orbit coupling a gap in r²SCAN+rVV10 is usually too narrow, so it needn't be nearer the real one than the gap without."], "caution": "The crystal's structure or ground state is in some doubt; see the notes after the results.", "structure": {"cell": {"a": 7.282, "b": 7.672, "c": 7.309, "beta": 105.5}, "sites": [["Au", "4e", 0.0312, 0.1372, 0.2663], ["Te", "4e", 0.1764, 0.634, 0.9862], ["I", "4e", 0.3214, 0.0899, 0.1063]], "relaxed_in": "r²SCAN+rVV10", "starting_structure": "a measured one from the Crystallography Open Database"}, "values": {"electron_mass_mₑ": 0.69, "electron_masses_by_direction_mₑ": {"along b": 0.44, "at 3° from [10−1]": 0.62, "at 4° from [101]": 2.3}, "electron_mass_within_layers_mₑ": 0.57, "electron_density_of_states_mass_mₑ": 2.3, "effective_density_of_conduction_states_at_300_K_per_cm3": 8.8e+19, "conduction_bottom_at": "near k = (0, 0.4, 0)", "distance_to_the_next_conduction_band_eV": 0.01, "hole_mass_mₑ": 1.5, "hole_masses_by_direction_mₑ": {"at 11° from [101]": 1.1, "along b": 1.3, "at 11° from [10−1]": 2.6}, "hole_mass_within_layers_mₑ": 1.4, "hole_density_of_states_mass_mₑ": 4.1, "effective_density_of_valence_states_at_300_K_per_cm3": 2.1e+20, "valence_top_at": "near k = (0.17, 0, 0.17)", "distance_to_the_next_valence_band_eV": 0.0}, "ground_state": {"method": "r²SCAN+rVV10", "program": "dft", "energy_above_hull_meV_per_atom": 0, "magnetic_order": "none"}, "notes_on_the_results": {"notes": ["The remaining notes are on the crystal's structure and ground state.", "In our tests on compounds of Rh, Ir, Pd, Pt or Au with oxygen or a halogen, so narrow a gap in r²SCAN+rVV10 was typically 45 to 65% narrower than HSE06's, which may itself be too wide."]}, "run_times": {"this_property": ["r²SCAN+rVV10 single point with band energies, 6 runs (12 atoms, 30 k-points): from 15 s (bands at 50 k-points) to 33 s (bands at 320 k-points) on 16 vCPUs (AMD EPYC), summing to 2.5 min.", "r²SCAN+rVV10 single point with band energies (12 atoms, 30 k-points, bands at 1 k-point): 15 s on 4 vCPUs (AMD EPYC).", "BoltzTraP2, band interpolation and Boltzmann transport (12 atoms, 8 bands, 813 irreducible k-points): 26 s on 4 vCPUs (AMD EPYC).", "Together these used 44 vCPU-minutes."]}}